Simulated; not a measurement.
{"formula": "AgAuO2", "space_group": "P2_1/c", "property": "point defect", "of": {"defect": "Gd on Ag's site"}, "method": {"name": "HSE06 supercell at one k-point, with the atoms held where r²SCAN left them after a search in PBEsol, and corrected for its size, with the 4f electrons of Gd held in the core, as many as Gd³⁺ has", "program": "VASP 6.6.1, with our DFT code for the band gap and the permittivities, and pydefect 0.10.1 for the correction", "known_error": "This sort of defect wasn't checked systematically, but donors' levels deeper than 0.1 eV were 0.3 eV from measured ones on average, and anion vacancies' 0.5 eV; any level at which the 4f shell of Gd gains or loses an electron is missing, and so is any charge that needs one."}, "notes": ["Charges from +2 to 0 were calculated, in a supercell of 64 atoms whose images lie 10.3 Å apart. There, at one mean-value k-point, away from Γ, VASP relaxed nine defect structures with PBEsol, and then, with r²SCAN, the best at each charge that the defect held. A relaxation stops, often at its first step in the second functional, once it is predicted to gain under 4 meV more in the first or 8 meV in the second, and that gain is counted. One that runs out of steps may have up to 50 meV left. The size correction (after Kumagai and Oba) uses a static permittivity of 8.6 to 17.8 by axis.", "The 4f electrons of Gd are held in the core, so any band edge, level or trapping that they would bring is left out.", "Only the nearest neighbours are listed, so longer bonds may be left out.", "The remaining notes are on the crystal's structure and ground state.", "r²SCAN puts Cu's and Ag's filled d levels too high, so such a compound's gap is typically 0.8 to 1.5 eV too narrow, and can close."], "caution": "Some of these results are doubtful; see the notes after them.", "values": {"host_band_gap_eV": 1.81, "stable_charges": null, "transition_levels": [{"charges": "+2/+1", "above_valence_band_eV": null, "below_conduction_band_eV": null}, {"charges": "+1/0", "above_valence_band_eV": null, "below_conduction_band_eV": null}]}, "structure": {"cell": {"a": 5.663, "b": 3.852, "c": 5.478, "beta": 104.6}, "sites": [["Ag", "2a", 0, 0, 0], ["Au", "2d", 0.5, 0, 0.5], ["O", "4e", 0.3021, 0.2062, 0.7202]], "relaxed_in": "r²SCAN", "starting_structure": "a calculated one from the Materials Project"}, "ground_state": {"method": "r²SCAN", "program": "our DFT code", "energy_above_hull_meV_per_atom": 0, "magnetic_order": "none"}, "notes_on_the_results": {"notes": ["VASP then ran HSE06 on two of the defect's structures and on the perfect cell, with the atoms held. Those are the states that were stable in r²SCAN or might become so, and the hybrid hasn't tested any other charge. The valence-band top is the perfect cell's highest level, moved by r²SCAN's step from its k-point to the true top, and the gap of 1.8 eV is HSE06's by our DFT code. These values leave out spin–orbit coupling, which widens the ground state's gap by 0.03 eV.", "As the Fermi level rises through the gap, the defect's charge seems to go from +2 to +1, then 0. (+2/+1) isn't settled: at a charge of +1, no state was found that holds its electron, but with a calculated band mass of 0.73 free-electron masses that would be bound too tightly for a hydrogen-like model. (+1/0) isn't settled: at a charge of +1, no state was found that holds its electron, but with a calculated band mass of 0.73 free-electron masses that would be bound too tightly for a hydrogen-like model. It isn't known whether the defect can turn negative.", "Counting from the valence-band top, the study from r²SCAN's energies, in the same gap, has (+2/+1) not settled; (+1/0) not settled. Not all of that study's levels are settled.", "At a charge of +2, it has 4 O at 2.20 to 2.36 Å, where Ag had 2 O at 2.15 Å, and lies 0.8 Å off the site.", "In HSE06 some of the charge is in a band at a charge of +1, so that state is left out.", "These further numbers aren't settled. A state at a charge of +1 isn't counted, since some of the charge is in a band. If it is counted, then by HSE06's own states, at +2 and +1, (+2/+1) lies 0.49 eV below the conduction-band bottom. The energy of so spread an electron depends on the cell. At its one k-point, the perfect crystal's lowest empty level lies 0.04 eV above the conduction-band bottom, and the electron gains up to 0.14 eV by exchange with itself.", "The remaining notes are on the crystal's structure and ground state.", "Only estimates put some other structures of this formula higher, so one may still be lower. They rest partly on a stored DFT result in VASP's r²SCAN, shifted by a fit to the scale of our DFT code's r²SCAN, and partly on a structure that a learned potential relaxed, and DFT didn't."]}, "run_times": {"this_property": ["Our DFT code, r²SCAN single point (8 atoms, 90 k-points): 6 s on 4 vCPUs (AMD EPYC).", "Our DFT code, HSE06 single point with band energies (8 atoms, 147 k-points, bands at 3 k-points): 68 s on 16 vCPUs (AMD EPYC).", "Our DFT code, r²SCAN single point with band energies (8 atoms, 160 k-points, bands at 4 k-points): 8 s on 4 vCPUs (AMD EPYC).", "Our DFT code, r²SCAN DFPT Γ-point phonons, permittivity and Born charges with their ground state (8 atoms, 210 k-points, further k-points of its own for the field's response): 49 s on 16 vCPUs (AMD EPYC).", "pydefect, finite-size charge corrections, 8 runs: 2 to 4 s each on 4 vCPUs (AMD EPYC), summing to 20 s.", "Its runs, timed or not, include those on the perfect crystal, and the semilocal search for the defect's structures."]}}